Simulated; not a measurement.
{"formula": "Gd2Mo3O12", "space_group": "P-42_1m", "property": "a calculation that gave no result", "of": {"calculation": "a search for hops in a learned potential", "settings": {"ion": "Gd", "by": "interstitial"}}, "method": {"name": "a search for hops in a learned potential, for the crystal as relaxed in r²SCAN", "program": "UPET 0.3.1, and the DFT code"}, "notes": ["The remaining notes are on the crystal's structure and ground state.", "A real form can lie above another if it is made at high pressure or temperature. DFT can also misrank two forms, as r²SCAN puts rutile above anatase, and hcp Co above bcc.", "In a wide-gap oxide of Ti, V, Nb, Ta, Mo or W, the gap in r²SCAN is typically 0 to 15% below the measured edge of absorption, by our tests.", "r²SCAN can choose the wrong magnetic order, or give one to a crystal that really has none."], "caution": "The crystal's structure or ground state is in some doubt; see the notes after the results.", "structure": {"cell": {"a": 7.437, "c": 10.67}, "sites": [["Gd", "4e", 0.1875, 0.6875, 0.2615], ["Mo", "2a", 0, 0, 0], ["Mo", "4e", 0.2076, 0.7076, 0.6445], ["O", "4e", 0.1952, 0.6952, 0.4807], ["O", "4e", 0.3726, 0.8726, 0.6899], ["O", "8f", 0.0019, 0.2255, 0.7038], ["O", "8f", 0.0404, 0.8113, 0.0958]], "relaxed_in": "r²SCAN", "starting_structure": "a calculated one from the Materials Project"}, "ground_state": {"method": "r²SCAN", "program": "dft", "energy_above_hull_meV_per_atom": 10, "magnetic_order": "antiferromagnetic", "kind_of_order_is_decided_in_this_method": false}, "notes_on_the_results": {"notes": ["No barrier is given for interstitial Gd, since in the learned potential PET-OMat the defect relaxes in ways that differ by 0.24 eV on like sites. So DFT had no sound path to calculate. The search ran in the learned potential PET-OMat, in a supercell of 68 atoms that repeats every 10.5 Å, with the crystal's lattice held. The interstitial and its saddles were then relaxed again in a cell of 272 atoms (18.3 Å), whose energies are given. The potential has no notion of charge. In PET-OMat the perfect supercell is slightly unstable: relaxed from small random shifts, its atoms end up to 0.28 Å from their sites, and its energy falls by 0.5 meV per atom, or 0.03 eV in all. The hops are those of the distorted supercell, with one of each kind standing for the rest. The interstitial can rest in several forms. Form A is at (0.53, 0.03, 0.04), with 6 O at 2.25 to 2.57 Å, 1 more O at 2.70 Å and 2 Mo at 3.28 to 3.73 Å (1 atom of O has moved 1.2 Å). Form B, which is as low, is at (0.57, 0.13, 0.03), with 6 O at 2.22 to 2.54 Å and 2 Mo at 3.18 to 3.30 Å. Form C, which is 0.55 eV higher, is at (0.50, 0.00, 0.10), with 6 O at 2.36 to 2.74 Å, 2 more O at 2.78 Å and 6 Mo at 3.36 to 3.86 Å. Energies are counted from the interstitial's lowest form. The interstitial's lowest hops are one from form A to form C, of 5.22 Å, with its saddle at 0.66 eV (1.32 in the smaller cell); one from form A to form B, of 0.95 Å, at 0.71 eV in the smaller cell; one from form B to form C, of 1.34 Å along ⟨211⟩, at 1.02 eV in the smaller cell; one from form A to form A, of 4.89 Å, at 1.62 eV; one from form B to form C, of 4.47 Å, at 1.82 eV (1.32 in the smaller cell). A saddle that is given only for the smaller cell couldn't be followed into the larger. Of 12 candidate hops, 6 were followed to a saddle. As the potential relaxes them, without DFT, the hops that it followed to a saddle cross the crystal along ⟨110⟩ at 0.66 eV, which fails a check and may be far off. That figure doesn't count as a value. As the potential relaxes it, a form of the interstitial has equivalent places 0.6 Å apart, which the search counts as one. No saddle was sought for the step between them, so if the path needs that step, the barrier may be higher. Every barrier, place, length and energy here, but the perfect crystal's, comes from structures that the learned potential relaxed and DFT didn't. Within one search, any second potential only recalculates the energies, with no atom moved, and its figures aren't given here.", "The remaining notes are on the crystal's structure and ground state.", "The crystal lies 10 meV per atom above another structure of this formula, a measured one (COD 4002087) in space group C2/c.", "The magnetic order is undecided, since the lowest states are too close to rank with confidence."]}, "run_times": {"this_calculation": ["The learned potential PET-OMat, relaxations and nudged elastic bands for an interstitial's hops, then single points of the smaller cell in MACE-MPA-0 (69 atoms, at least 6 paths, minima and saddles relaxed again with 273 atoms): 38 min on 16 vCPUs (AMD EPYC)."]}}